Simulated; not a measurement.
{"formula": "CuGaSe2", "space_group": "I-42d", "property": "sound speeds, the Debye temperature, and rough estimates of the thermal conductivity", "method": {"name": "Christoffel's equation for sound, starting from the crystal as relaxed in r²SCAN+rVV10", "program": "dft", "run_in": "r²SCAN+rVV10", "by_quantity": ["Debye temperature, longitudinal speed of sound, transverse speed of sound: r²SCAN+rVV10, from the elastic constants"], "in_general": "The elastic constants, from strained cells in the ground state's own method, give the speeds and the Debye temperature. Cahill's model gives the conductivity of a glass, and Slack's formula a rough one for the crystal, with no scattering calculated and the anharmonicity guessed from Poisson's ratio. In our test on 51 measured crystals, with r²SCAN's elastic constants, Slack's was typically off by a factor of 2.6, either way. The ground state's own program gives the stresses. Our own scripts fit the elastic constants to them, and apply the published formulas."}, "structure": {"cell": {"a": 5.583, "c": 11.045}, "sites": [["Cu", "4a", 0, 0, 0], ["Ga", "4b", 0, 0, 0.5], ["Se", "8d", 0.2458, 0.25, 0.125]], "relaxed_in": "r²SCAN+rVV10", "starting_structure": "a measured one from the Crystallography Open Database"}, "values": {"longitudinal_sound_speed_of_a_polycrystal_in_km/s": 4.54, "shear_sound_speed_of_a_polycrystal_in_km/s": 2.39, "Debye_mean_of_the_sound_speeds_in_km/s": 2.64, "highest_sound_speed_in_any_direction_in_km/s": 4.85, "lowest_sound_speed_in_any_direction_in_km/s": 1.87, "acoustic_impedance_of_a_polycrystal_in_MRayl": 25.5, "Debye_temperature_from_the_elastic_constants_in_K": 283, "least_lattice_thermal_conductivity_at_300_K_by_Cahill's_model_in_W/(m_K)": 0.63, "lattice_thermal_conductivity_at_300_K_by_Slack's_formula_in_W/(m_K)": 3.5}, "notes_on_the_results": {"notes": ["Sound, from the elastic constants by the DFT code's r²SCAN+rVV10: in a polycrystal 4.54 km/s lengthwise and 2.39 in shear, from a bulk modulus of 73.2 GPa, a shear modulus of 32.1 GPa and a density of 5.62 g/cm³. Its acoustic impedance is 25.5 MRayl.", "The three waves' speeds in km/s are 4.21, 2.82 and 2.80 along a; 4.21, 2.80 and 2.80 along c. Over all directions they range from 1.87 to 4.85.", "Debye temperature: 283 K, from a mean speed of 2.64 km/s, which is over the single crystal's directions and weights the slowest waves most.", "Cahill's model gives 0.63 W/(m K) at 300 K for the conductivity that its lattice would have as a glass, which is roughly the least that it could have.", "Slack's formula gives 3.5 W/(m K) at 300 K, for 8 atoms in the primitive cell and a Grüneisen parameter of 1.83, which is only guessed from Poisson's ratio, 0.31. No scattering of phonons was calculated."]}, "run_times": {"this_calculation": ["r²SCAN+rVV10 relaxation in a fixed cell for the elastic constants, 4 runs (8 atoms, 288 k-points, 5 steps): 50 s to 3.0 min each on 16 vCPUs, summing to 5.8 min."]}}